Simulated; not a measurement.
{"formula": "Ti3Ni4Ga", "space_group": "P4/mmm", "property": "relaxed structure and formation energy", "method": {"name": "r²SCAN", "program": "dft", "known_error": "On alloys and other crystals with few anions or none in our tests, it missed measured formation enthalpies by 0.05 eV per atom and volumes by 1.5% on average. Its competing phases and elements may have used any of our builds. Put on one zero, their energies agreed within 0.13 meV per atom in nine of ten, but about one magnetic run in fifty ended in another state."}, "notes": ["A learned potential took the relaxation's first steps, and DFT finished it. No distortion of lower symmetry was looked for, except any that an order of spins or orbitals brings, so the crystal may be unstable against one.", "The hull is built from a list of measured and predicted phases of these elements, in the same method. Most of those were relaxed by a learned potential and then loosely by DFT, which in a few left the potential's cell as it was.", "In our tests the cohesive energies of 22 transition metals missed by 0.4 eV per atom on average, and a compound carries its elements' errors in proportion.", "The states at the Fermi level are averaged over about 0.1 eV.", "A label such as Ti1 counts that element's sites, in the structure's order.", "The formation energy is relative to ω-Ti (lower in r²SCAN than its usual form), ferromagnetic fcc Ni and α-Ga.", "Our list of phases has no other structure of this formula, so none was compared."], "values": {"formation_energy_eV_per_atom": -0.403, "energy_above_hull_meV_per_atom": 85, "cohesive_energy_eV_per_atom": 4.84, "band_gap_eV": 0.0, "states_at_fermi_level_per_eV_per_atom": 0.97, "unenhanced_sommerfeld_coefficient_mJ_per_K2_per_mol_of_atoms": 2.29, "density_g_per_cm3": 7.17, "volume_Å3_per_atom": 12.98, "magnetic_order": "none", "dimensions_of_bonding": 3, "is_polar": false, "nearest_neighbours_Å": {"Ti–Ni": 2.54, "Ni–Ga": 2.59}, "neighbours": {"Ti1": "8 Ni at 2.54 Å and 6 Ti (2 at 2.93 and 4 at 2.98 Å)", "Ti2": "8 Ni at 2.59 Å, 2 Ti at 2.93 Å and 4 Ga at 2.98 Å", "Ti3": "8 Ni at 2.54 Å, 2 Ga at 2.93 Å and 4 Ti at 2.98 Å", "Ni": "6 Ti (4 at 2.54 and 2 at 2.59 Å), 2 Ga at 2.59 Å and 6 Ni (1 at 2.85, 4 at 2.98 and 1 at 3.01 Å)", "Ga": "8 Ni at 2.59 Å and 6 Ti (2 at 2.93 and 4 at 2.98 Å)"}, "lowest_mixture_of_other_formulas": [{"formula": "Ti2Ni2Ga", "space_group": "P4_2/mnm", "share_of_atoms": 0.625, "formation_energy_eV_per_atom": -0.515, "structure_is_by_analogy": true}, {"formula": "TiNi3", "space_group": "P6_3/mmc", "share_of_atoms": 0.25, "formation_energy_eV_per_atom": -0.465, "structure_is_from": "the Materials Project"}, {"formula": "TiNi", "space_group": "Cmcm", "share_of_atoms": 0.125, "formation_energy_eV_per_atom": -0.4, "structure_is_from": "the Materials Project"}], "energy_above_that_mixture_meV_per_atom": 85}, "structure": {"cell": {"a": 4.209, "c": 5.863}, "sites": [["Ti", "1a", 0, 0, 0], ["Ti", "1b", 0, 0, 0.5], ["Ti", "1c", 0.5, 0.5, 0], ["Ni", "4i", 0, 0.5, 0.2435], ["Ga", "1d", 0.5, 0.5, 0.5]], "relaxed_in": "r²SCAN", "before_relaxation": {"source": "a calculated one from the Alexandria database", "space_group": "P4/mmm", "cell": {"a": 4.324, "c": 5.692}, "sites": [["Ti", "1a", 0, 0, 0], ["Ti", "1b", 0, 0, 0.5], ["Ti", "1c", 0.5, 0.5, 0], ["Ni", "4i", 0, 0.5, 0.2419], ["Ga", "1d", 0.5, 0.5, 0.5]]}}, "notes_on_the_results": {"notes": ["No lower state came from starting with parallel or opposed spins."]}, "run_times": {"relaxation_and_ground_state": ["The learned potential PET-OMat, first guess at the structure, which DFT may not use (8 atoms): 10 s on 4 vCPUs (AMD EPYC).", "r²SCAN single point, 16 runs (8 atoms): from 8 s (96 k-points, spin-polarised) to 22 s (490 k-points, spin-polarised, light settings) on 4 vCPUs (AMD EPYC), summing to 4.0 min.", "r²SCAN single point, 4 runs (16 atoms, spin-polarised, light settings): from 11 s (250 k-points) to 26 s (256 k-points) on 16 vCPUs (AMD EPYC), summing to 77 s.", "r²SCAN relaxation (8 atoms, 392 k-points, 9 steps): 19 s on 4 vCPUs (AMD EPYC).", "r²SCAN relaxation (8 atoms, 864 k-points, 7 steps): 17 s on 16 vCPUs (AMD EPYC).", "r²SCAN single point with band energies (8 atoms, 490 k-points, bands at 207 k-points): 17 s on 4 vCPUs (AMD EPYC).", "Together these used 44 vCPU-minutes."]}}